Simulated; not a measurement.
{"subject": "A step of wet etching: the Si–O bond of SiH–O at a corner of the cage Si₄O₆, whose other corners bear H, attacked in water by H₃O⁺ (hydrolysis), with 3 further water molecules", "context": "The cluster is a free molecule that stands for one site of hydrogen silsesquioxane, with no lattice to hold it. The etchant is met in acid baths. Clusters and etchants are crossed systematically, so this needn't be a workable etch, and one step's rate isn't a film's etch rate.", "cluster_smiles": "O1[SiH]2O[SiH]3O[SiH]1O[SiH:1](O2)[O:2]3", "etchant_smiles": "[OH3+:3]", "numbered_atoms": "1 is the centre, 2 leaves it, and 3 or an atom like it attacks. Protons on N, O, S and halogens are free to move, so the names are of the starting forms.", "total_charge": 1, "method": {"search": "A learned potential (OrbMol-v2), with a correction for the solvent that we fitted to DFT, searched at random for the complexes, intermediates and saddles, with protons passing directly or by way of the other molecules. It kept only paths on which the named etchant breaks the named bond, though a water may bind the centre too, and which leave the cluster's other bonds whole. So an attack by another of the molecules, on another bond or on a capping group may be faster. Most of that search ran on a quicker network that we taught to copy the potential, which then refined the lowest. All structures are closed shells, so no path by way of radicals, or of the solid's own electrons and holes, was searched.", "structures_and_vibrations": "B3LYP-D4 in PySCF, in a C-PCM continuum of water with SMD's radii (but at least 2 Å for metals), then converged the lowest candidates, followed each saddle downhill to both its ends by relaxations in short steps, and gave the vibrations, by differences of its forces. Its basis is def2-SVP on H to F, and def2-TZVP on heavier atoms without the main groups' f functions, with diffuse functions on N, chalcogens and halogens. Every structure, vibration and energy here is from DFT or beyond. ", "energies": "Final energies are single points by PySCF, in the def2-TZVPD basis with density fitting, in SMD's continuum of water at 25 °C, with SMD18's radii for Br and I and at least 2 Å for each metal. Elements past Kr have def2's scalar-relativistic core potentials, and there is no other relativity, no spin–orbit coupling and no counterpoise correction. The second continuum is C-PCM, with 1.2 times the van der Waals radii (1.32 Å for H, and at least 2.4 Å for metals) and no surface tensions. The values in a vacuum are on the same structures. There most ions with two or more negative charges don't bind their last electrons, which only the basis holds in. CCSD(T) is a composite estimate of its basis limit in a vacuum, with ωB97M-V's solvation energy added: Hartree–Fock in quadruple zeta, MP2's correlation extrapolated from triple and quadruple zeta (both by PySCF), and Psi4's DLPNO-CCSD(T) less its local MP2 in triple zeta, with its normal cut-offs, but for a tight one on pairs and looser ones on triples. The bases are jun-cc-pV(n+d)Z for H, B to F and Al to Cl, cc-pwCVnZ for the d block, and aug-cc-pwCVnZ less its highest diffuse shell for the heavier p block, with core potentials from Cu on. The d block's outer cores and the heavier p block's d shells are correlated, and other cores are frozen. On 14 small reactions of ours, the local approximation was 0.014 eV (0.6% of their mean size) from canonical CCSD(T) on average, and at most 0.04 eV (3%), and bound every complex a little too weakly.", "charges_and_bond_orders": "Charges, Wiberg's bond orders (both in intrinsic atomic orbitals) and frontier levels are ωB97M-V's in SMD. Atoms are numbered by their lines in that point's own structure, and angles are in degrees.", "free_energies": "A free energy adds to each method's energy the zero-point and thermal terms of a rigid rotor and harmonic oscillator, with Grimme's free-rotor entropy for soft modes, at 1 mol/L. Each state is the lowest arrangement that was found for it, with no symmetry number or entropy of conformers, so values are for one bond. Changes of conformer and of hydrogen bonds, the moves of protons away from an intermediate's centre or within the reactants' and products' complexes, and a metal's uptake of water are all taken to be fast.", "barriers_and_rates": "The barrier is the largest rise in free energy along the path, from the separate reactants, their complex, or any intermediate that is reached before that rise's top. B3LYP-D4, with estimated thermal terms, judges which minima off the path are so reached. But where such a minimum seemed deep enough to raise the barrier, and its way in lay within about 30 kJ/mol of that top, ωB97M-V at 25 °C settles it for all methods. Every method's barrier is along the path that is lowest by ωB97M-V, which needn't be its own lowest. Rates are Eyring's, with no tunnelling or recrossing. The continuum is that of pure water at 25 °C at every temperature, which is a rough stand-in for a hot or concentrated bath, and its own entropy is counted in the energy. Bringing molecules together costs a gas's entropy here, so a barrier from the separate reactants probably grows too fast with temperature, by roughly 15 kJ/mol in 100 K, and these rates give no reliable activation energy."}, "known_errors": "These calculations missed their check against measurements, in every method. On 31 measured rates of molecules in water, ωB97M-V's barriers are 13 kJ/mol (17%) off on average, which is over a hundredfold in rate. It orders 49 of 53 clearly different pairs of molecules' rates rightly, but its differences are about as far off as the measured ones are large. Against 19 etch rates of Si, Ge and their compounds, each taken as one site's barrier, it's 27 kJ/mol (30%) off, and orders only 16 of 21 clear pairs rightly, so it doesn't predict selectivities. Its 22 activation energies are 30 kJ/mol (51%) too low on average. No molecule tested an oxidation, fluoride's attack on Si, or any bond of Si or Ge but Si–O, and nothing tested HfO₂, ZrO₂, a low-k film or any III–V compound but AlN. For Si–O bonds, ωB97M-V's barriers are 13 kJ/mol (19%) too high on average for four methylsiloxanes with H₃O⁺ and OH⁻, but 30 (30%) too low against six etch rates of silica. H₃O⁺ has to stay beside the bond, and one of its own few waters attacks, so its barrier is probably higher than in a bath. Water's own path also runs in such a bath, so a barrier above water's doesn't mean that this etchant slows the step. In our own tests, three new searches in place of the one, with an earlier and less thorough way of following them up, moved 102 barriers by 4 kJ/mol (6%) on average, 13 of them by over 10, and by at most 26. Converging and vibrating the structures again in a triple-zeta basis on every atom moved 21 smaller cases' barriers by 1.2 kJ/mol (1.4%) on average, and by at most 4. The forces leave out the grid's response. Adding it, on a finer grid, moved 34 structures' free energies by 0.3 kJ/mol on average (0.4% of a typical barrier), and by at most 3.", "separate_reactants": {"about": "The zero of every level is the cluster alone at 1 mol/L, and the etchant together with its waters at 1 mol/L, each in the continuum.", "cluster": {"centre": "Si8", "centre's_charge": 1.65, "centre's_neighbours": [{"atoms": "Si8–O10", "group": "O(Si), which leaves", "length_ang": 1.66, "bond_order": 0.71, "charge": -1.01, "hydrogen_bonds_accepted": 0}, {"atoms": "Si8–O7", "group": "O(Si)", "length_ang": 1.66, "bond_order": 0.71, "charge": -1.01, "hydrogen_bonds_accepted": 0, "angle_from_the_leaving_atom": 105}, {"atoms": "Si8–O9", "group": "O(Si)", "length_ang": 1.66, "bond_order": 0.71, "charge": -1.01, "hydrogen_bonds_accepted": 0, "angle_from_the_leaving_atom": 105}, {"atoms": "Si8–H14", "group": "H", "length_ang": 1.455, "bond_order": 0.89, "charge": -0.14, "angle_from_the_leaving_atom": 114}], "highest_filled_eV": -12.012, "lowest_empty_eV": 0.923}, "etchant_with_its_waters": {"molecules": "H₃O⁺ + 3 H₂O", "highest_filled_eV": -12.24, "imaginary_modes_counted_as_real_per_cm": ["30i"]}}, "mechanism": "associative: the centre takes a new group, and the bond breaks afterwards", "lowest_path_found": [{"point": "the reactants' complex", "molecules": "Si₄H₄O₆ + H₃O⁺ + 3 H₂O", "free_energy_at_25_C_kJ_per_mol": {"ωB97M-V": 38.7, "PBE0-D3(BJ)": 31.1, "r²SCAN-D4": 35.1, "LC-ωPBE-D3(BJ)": 37.1, "ωB97M-V in C-PCM": 38.2}, "energy_without_thermal_terms_by_ωB97M-V_kJ_per_mol": -25.7, "centre": "Si8", "centre's_charge": 1.65, "centre's_neighbours": [{"atoms": "Si8–O10", "group": "O(Si), which leaves", "length_ang": 1.653, "bond_order": 0.73, "charge": -1.0, "hydrogen_bonds_accepted": 0}, {"atoms": "Si8–O7", "group": "O(Si)", "length_ang": 1.666, "bond_order": 0.69, "charge": -1.0, "hydrogen_bonds_accepted": 1, "angle_from_the_leaving_atom": 105}, {"atoms": "Si8–O9", "group": "O(Si)", "length_ang": 1.667, "bond_order": 0.69, "charge": -1.0, "hydrogen_bonds_accepted": 1, "angle_from_the_leaving_atom": 105}, {"atoms": "Si8–H18", "group": "H", "length_ang": 1.454, "bond_order": 0.9, "charge": -0.12, "angle_from_the_leaving_atom": 115}]}, {"point": "saddle 1", "what": "Between the two ends of its descents, Si8–O11 forms.", "unstable_mode_per_cm": "60i", "that_mode_mostly_changes": ["Si8–O11"], "free_energy_at_25_C_kJ_per_mol": {"ωB97M-V": 62.0, "PBE0-D3(BJ)": 64.0, "r²SCAN-D4": 62.0, "LC-ωPBE-D3(BJ)": 65.4, "ωB97M-V in C-PCM": 72.6}, "energy_without_thermal_terms_by_ωB97M-V_kJ_per_mol": -7.8, "centre": "Si8", "centre's_charge": 1.61, "centre's_neighbours": [{"atoms": "Si8–O10", "group": "O(Si), which leaves", "length_ang": 1.668, "bond_order": 0.69, "charge": -1.01, "hydrogen_bonds_accepted": 0}, {"atoms": "Si8–O7", "group": "O(Si)", "length_ang": 1.669, "bond_order": 0.69, "charge": -1.01, "hydrogen_bonds_accepted": 0, "angle_from_the_leaving_atom": 107}, {"atoms": "Si8–O9", "group": "O(Si)", "length_ang": 1.697, "bond_order": 0.65, "charge": -1.02, "hydrogen_bonds_accepted": 0, "angle_from_the_leaving_atom": 100}, {"atoms": "Si8–O11", "group": "OH₂", "length_ang": 2.473, "bond_order": 0.15, "charge": -0.76, "hydrogen_bonds_accepted": 0, "angle_from_the_leaving_atom": 79}, {"atoms": "Si8–H18", "group": "H", "length_ang": 1.451, "bond_order": 0.89, "charge": -0.14, "angle_from_the_leaving_atom": 121}]}, {"point": "intermediate 1", "what": "an adduct", "molecules": "Si₄H₆O₇ + H₃O⁺ + 2 H₂O", "free_energy_at_25_C_kJ_per_mol": {"ωB97M-V": 58.3, "PBE0-D3(BJ)": 56.1, "r²SCAN-D4": 53.4, "LC-ωPBE-D3(BJ)": 57.5, "ωB97M-V in C-PCM": 64.1}, "energy_without_thermal_terms_by_ωB97M-V_kJ_per_mol": -8.4, "centre": "Si8", "centre's_charge": 1.59, "centre's_neighbours": [{"atoms": "Si8–O10", "group": "O(Si), which leaves", "length_ang": 1.797, "bond_order": 0.52, "charge": -0.99, "hydrogen_bonds_accepted": 1}, {"atoms": "Si8–O7", "group": "O(Si)", "length_ang": 1.67, "bond_order": 0.69, "charge": -1.01, "hydrogen_bonds_accepted": 0, "angle_from_the_leaving_atom": 97}, {"atoms": "Si8–O9", "group": "O(Si)", "length_ang": 1.681, "bond_order": 0.67, "charge": -1.02, "hydrogen_bonds_accepted": 0, "angle_from_the_leaving_atom": 95}, {"atoms": "Si8–O14", "group": "OH₂", "length_ang": 1.972, "bond_order": 0.35, "charge": -0.69, "hydrogen_bonds_accepted": 0, "angle_from_the_leaving_atom": 172}, {"atoms": "Si8–H18", "group": "H", "length_ang": 1.461, "bond_order": 0.86, "charge": -0.17, "angle_from_the_leaving_atom": 91}]}, {"point": "saddle 2", "what": "Between the two ends of its descents, Si8–O10 breaks, H20 moves from O11 to O10 and H26 moves from O14 to O12.", "unstable_mode_per_cm": "562i", "that_mode_mostly_changes": ["O11–H20", "O10–H20"], "free_energy_at_25_C_kJ_per_mol": {"ωB97M-V": 62.6, "PBE0-D3(BJ)": 57.6, "r²SCAN-D4": 54.0, "LC-ωPBE-D3(BJ)": 60.0, "ωB97M-V in C-PCM": 62.8}, "energy_without_thermal_terms_by_ωB97M-V_kJ_per_mol": 3.3, "centre": "Si8", "centre's_charge": 1.6, "centre's_neighbours": [{"atoms": "Si8–O10", "group": "OH(Si), which leaves", "length_ang": 1.943, "bond_order": 0.4, "charge": -0.91, "hydrogen_bonds_accepted": 0}, {"atoms": "Si8–O7", "group": "O(Si)", "length_ang": 1.657, "bond_order": 0.71, "charge": -1.0, "hydrogen_bonds_accepted": 0, "angle_from_the_leaving_atom": 93}, {"atoms": "Si8–O9", "group": "O(Si)", "length_ang": 1.671, "bond_order": 0.69, "charge": -1.01, "hydrogen_bonds_accepted": 0, "angle_from_the_leaving_atom": 91}, {"atoms": "Si8–O14", "group": "OH₂", "length_ang": 1.86, "bond_order": 0.44, "charge": -0.69, "hydrogen_bonds_accepted": 0, "angle_from_the_leaving_atom": 171}, {"atoms": "Si8–H18", "group": "H", "length_ang": 1.458, "bond_order": 0.86, "charge": -0.16, "angle_from_the_leaving_atom": 85}], "other_changing_bonds": [{"atoms": "O10–H20", "length_ang": 1.193, "bond_order": 0.43}, {"atoms": "O11–H20", "length_ang": 1.225, "bond_order": 0.4}, {"atoms": "O12–H26", "length_ang": 1.518, "bond_order": 0.2}, {"atoms": "O14–H26", "length_ang": 1.036, "bond_order": 0.63}]}, {"point": "the products' complex", "molecules": "Si₄H₆O₇ + H₃O⁺ + 2 H₂O", "energy_without_thermal_terms_by_ωB97M-V_kJ_per_mol": -85.8, "centre": "Si8", "centre's_charge": 1.71, "centre's_neighbours": [{"atoms": "Si8–O10", "group": "OH(Si), which leaves", "length_ang": 5.154, "bond_order": 0, "charge": -0.91, "hydrogen_bonds_accepted": 0}, {"atoms": "Si8–O7", "group": "O(Si)", "length_ang": 1.644, "bond_order": 0.72, "charge": -1.01, "hydrogen_bonds_accepted": 0}, {"atoms": "Si8–O9", "group": "O(Si)", "length_ang": 1.648, "bond_order": 0.71, "charge": -1.01, "hydrogen_bonds_accepted": 0}, {"atoms": "Si8–O11", "group": "OH", "length_ang": 1.643, "bond_order": 0.73, "charge": -0.86, "hydrogen_bonds_accepted": 1}, {"atoms": "Si8–H18", "group": "H", "length_ang": 1.463, "bond_order": 0.86, "charge": -0.18}]}], "barrier": {"range_over_the_methods_kJ_per_mol": 10.6, "that_range_as_percent_of_ωB97M-V's_barrier": 17, "by_ωB97M-V_it_runs": "from the separate reactants to saddle 2", "its_parts_by_ωB97M-V_kJ_per_mol": {"energy_in_a_vacuum": -12.3, "the_continuum": 15.7, "zero_point_energy": 2.3, "thermal_enthalpy": -2.9, "minus_T_times_entropy": 59.8}, "the_same_rise_by_the_structures'_B3LYP-D4_kJ_per_mol": 59.0}, "rates": [{"celsius": 25, "barrier_by_ωB97M-V_kJ_per_mol": 62.6, "log10_of_the_rate_per_second_with_1_mol_per_L_of_etchant": {"ωB97M-V": 1.8, "PBE0-D3(BJ)": 1.6, "r²SCAN-D4": 1.9, "LC-ωPBE-D3(BJ)": 1.3, "ωB97M-V in C-PCM": 0.1}, "log10_of_the_dilute_rate_constant_from_the_separate_reactants_by_ωB97M-V_L_per_mol_s": 1.8}, {"celsius": 80, "barrier_by_ωB97M-V_kJ_per_mol": 73.4, "log10_of_the_rate_per_second_with_1_mol_per_L_of_etchant": {"ωB97M-V": 2.0, "PBE0-D3(BJ)": 1.8, "r²SCAN-D4": 2.1, "LC-ωPBE-D3(BJ)": 1.6, "ωB97M-V in C-PCM": 0.5}}, {"celsius": 160, "barrier_by_ωB97M-V_kJ_per_mol": 89.0, "log10_of_the_rate_per_second_with_1_mol_per_L_of_etchant": {"ωB97M-V": 2.2, "PBE0-D3(BJ)": 2.0, "r²SCAN-D4": 2.2, "LC-ωPBE-D3(BJ)": 1.8, "ωB97M-V in C-PCM": 1.0}}], "net_reaction": {"about": "That bond's reaction with the neutral reagent, between separate molecules in the continuum with no explicit water, each at 1 mol/L but for water, which is pure. Against eight measured equilibria, ωB97M-V's net reactions are 28 kJ/mol (109%) too favourable for the four in which HF replaces a borate's OH, and 6 (47%) off on average for the rest.", "smiles": "O + O1[SiH]2O[SiH]3O[SiH]1O[SiH](O2)O3 >> O[SiH]1O[SiH]2O[SiH](O)O[SiH](O1)O2", "free_energy_at_25_C_kJ_per_mol": {"ωB97M-V": -52.2, "PBE0-D3(BJ)": -56.9, "r²SCAN-D4": -60.0, "LC-ωPBE-D3(BJ)": -52.0, "CCSD(T)": -54.7, "ωB97M-V in C-PCM": -52.6}, "energy_without_thermal_terms_by_ωB97M-V_kJ_per_mol": -73.0}, "starts_in_the_search": 10006, "series": ["SiR with three bridges to the cage Si₄O₆, in which what changes is the group R on the centre", "SiH–O at a corner of the cage Si₄O₆, whose other corners bear H with each etchant"], "structures_ang": {"the separate cluster": ["O 0.835 1.598 -0.453", "Si 1.429 0.643 0.768", "O 1.654 -0.845 0.067", "Si 0.364 -1.559 -0.695", "O -0.148 -0.433 -1.802", "Si -0.524 1.090 -1.259", "O -1.654 0.845 -0.068", "Si -1.269 -0.173 1.185", "O 0.147 0.434 1.801", "O -0.835 -1.598 0.452", "H 2.621 1.178 1.409", "H 0.667 -2.859 -1.274", "H -0.961 1.999 -2.308", "H -2.328 -0.318 2.174"], "the reactants' complex": ["O -0.319 1.587 -0.519", "Si -0.192 1.766 1.133", "O 1.054 2.829 1.351", "Si 2.526 2.495 0.661", "O 2.186 2.267 -0.948", "Si 1.043 1.151 -1.373", "O 1.537 -0.265 -0.649", "Si 1.831 -0.253 0.991", "O 0.402 0.297 1.651", "O 2.908 0.979 1.220", "O -1.515 -1.826 1.964", "O 0.193 -2.561 -1.730", "O -2.765 0.332 -1.347", "O -2.024 -1.999 -0.552", "H -1.439 2.149 1.775", "H 3.546 3.499 0.917", "H 0.818 1.026 -2.804", "H 2.257 -1.540 1.518", "H -0.902 -1.072 2.067", "H -2.290 -1.608 2.507", "H -1.846 -1.921 0.454", "H 0.566 -3.421 -1.477", "H 0.833 -1.894 -1.411", "H -2.947 0.390 -2.299", "H -1.999 0.920 -1.191", "H -2.320 -1.080 -0.897", "H -1.141 -2.246 -1.011"], "saddle 1": ["O 1.342 -2.887 0.403", "Si 2.877 -2.245 0.444", "O 2.916 -1.397 1.875", "Si 1.798 -0.192 2.067", "O 0.316 -0.933 1.854", "Si 0.077 -1.822 0.459", "O 0.344 -0.742 -0.758", "Si 1.758 0.144 -0.780", "O 2.906 -1.105 -0.740", "O 1.958 0.784 0.748", "O 0.155 2.025 -0.866", "O -1.853 0.971 -2.587", "O -1.521 1.322 1.404", "O -3.017 0.361 -0.405", "H 3.924 -3.253 0.345", "H 1.904 0.510 3.338", "H -1.229 -2.461 0.410", "H 2.108 0.912 -1.959", "H -0.495 1.796 -1.560", "H -1.961 1.866 2.078", "H -0.358 1.956 -0.037", "H -1.541 0.188 -3.072", "H -2.383 1.482 -3.222", "H -2.449 0.773 0.362", "H -1.075 0.597 1.882", "H -3.913 0.742 -0.370", "H -2.588 0.609 -1.313"], "intermediate 1": ["O 2.903 -0.399 -1.576", "Si 1.541 -1.352 -1.511", "O 1.764 -2.307 -0.173", "Si 2.015 -1.508 1.263", "O 3.367 -0.580 1.006", "Si 3.296 0.510 -0.242", "O 1.971 1.442 0.054", "Si 0.434 0.793 0.113", "O 0.312 -0.325 -1.138", "O 0.770 -0.437 1.379", "O -1.544 -1.109 2.325", "O -2.751 1.528 -1.183", "O -3.147 -0.690 0.483", "O -0.169 2.194 -1.138", "H 1.317 -2.117 -2.731", "H 2.148 -2.411 2.400", "H 4.524 1.276 -0.407", "H -0.675 1.328 0.899", "H -1.771 -0.547 3.088", "H -0.604 -0.857 2.016", "H -2.240 -0.908 1.526", "H -3.083 1.281 -2.062", "H -3.342 2.241 -0.887", "H -2.979 0.101 -0.087", "H -3.159 -1.452 -0.119", "H -1.152 2.077 -1.284", "H 0.251 2.229 -2.015"], "saddle 2": ["O 3.012 0.103 -1.400", "Si 1.798 -1.028 -1.508", "O 2.058 -2.040 -0.219", "Si 2.115 -1.342 1.282", "O 3.302 -0.196 1.195", "Si 3.179 0.958 0.011", "O 1.717 1.678 0.256", "Si 0.265 0.900 0.077", "O 0.414 -0.205 -1.167", "O 0.710 -0.462 1.389", "O -1.387 -1.467 2.047", "O -2.860 1.567 -1.400", "O -2.929 -0.940 -0.096", "O -0.422 2.210 -1.051", "H 1.765 -1.724 -2.786", "H 2.305 -2.306 2.358", "H 4.295 1.893 0.000", "H -0.919 1.129 0.896", "H -1.753 -1.033 2.837", "H -0.307 -0.967 1.756", "H -2.028 -1.295 1.297", "H -3.484 2.176 -0.974", "H -2.971 0.705 -0.934", "H -2.628 -1.553 -0.789", "H -3.855 -1.188 0.063", "H -1.425 2.038 -1.248", "H 0.032 2.389 -1.893"]}, "run_times": ["search by a learned potential (OrbMol-v2) plus a model of solvation (27 atoms): 598 s on 32 vCPUs (AMD EPYC).", "convergence of saddles, with the descents to their ends, by B3LYP-D4 in C-PCM water, in PySCF, 2 runs (27 atoms): 1,296 to 1,304 s each on 16 vCPUs (AMD EPYC).", "relaxation of the lowest candidates by B3LYP-D4 in C-PCM water, in PySCF, 4 runs (27 atoms): 57 to 514 s each on 16 vCPUs (AMD EPYC, Intel Xeon).", "vibrations by B3LYP-D4 in C-PCM water, in PySCF, 5 runs (27 atoms): 527 to 837 s each on 32 vCPUs (AMD EPYC).", "search by a learned potential (OrbMol-v2) plus a model of solvation, 3 runs (13 to 17 atoms): 17 to 310 s each on 16 vCPUs (AMD EPYC).", "relaxation of the lowest candidates by B3LYP-D4 in C-PCM water, in PySCF, 2 runs (14 to 17 atoms): 33 to 245 s each on 8 vCPUs (AMD EPYC).", "vibrations by B3LYP-D4 in C-PCM water, in PySCF, 2 runs (14 to 17 atoms): 195 to 273 s each on 16 vCPUs (AMD EPYC).", "relaxation of the lowest candidates by B3LYP-D4 in C-PCM water, in PySCF, 2 runs (3 to 13 atoms): 17 to 107 s each on 4 vCPUs (AMD EPYC).", "vibrations by B3LYP-D4 in C-PCM water, in PySCF, 2 runs (3 to 13 atoms): 7 to 149 s each on 4 vCPUs (AMD EPYC, Intel Xeon).", "search by a learned potential (OrbMol-v2) plus a model of solvation (3 atoms): 10 s on 4 vCPUs (AMD EPYC).", "def2-TZVPD single points in PySCF, in four functionals in SMD water, and in ωB97M-V also in C-PCM and a vacuum, 5 runs (27 atoms): 694 to 750 s each on 8 vCPUs (AMD EPYC).", "def2-TZVPD single points in PySCF, in four functionals in SMD water, and in ωB97M-V also in C-PCM and a vacuum, 4 runs (3 to 17 atoms): 18 to 500 s each on 4 vCPUs (AMD EPYC)."]}